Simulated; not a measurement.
{"material": "amorphous Hf₀.₇Sr₀.₃O₁.₇ on 4H-SiC", "family": "amorphous insulators on GaN and silicon carbide", "design": {"channel": "4H-SiC", "host": "Hf", "guest": "Sr", "share": 0.3, "nitrogen": 0}, "what": "band alignment of amorphous Hf₀.₇Sr₀.₃O₁.₇ on 4H-SiC(0001)", "method": "The line-up is the mean of 10 stacks in r²SCAN, and the insulator's edges are the median of 6 vibrating cells in dielectric-dependent PBE0. All were quenched with the learned potential PET-MAD. The channel's edges are HSE06's, with spin–orbit coupling. The code is our DFT code, but for the channel's lattice and spin–orbit shift and the permittivity, which are VASP's. The interfaces are abrupt, with no interlayer. A stack has a gap if r²SCAN gives it over 0.3 eV at its one k-point. The others are averaged in, and the barriers are unsound if they are the majority. The optical permittivity is from r²SCAN in VASP.", "check_against_measurements": {"summary": "Barriers for holes were compared with 18 photoemission values from three groups, mostly of simple oxides on GaN. A change of insulator within one group's values was 0.63 eV off, against 1.03 eV for predicting no change, but among the metal oxides alone it was hardly better than predicting no change. Barriers for electrons failed the same check (1.6 eV off, no better than no change), and oxynitrides, the interface's own dipole and the other properties are unchecked.", "properties": {"barrier for holes": {"bar": "missed, with an error in a change of 0.63 eV, where 0.5 was allowed and predicting no change gives 1.03", "least_change_taken_as_resolved": "0.65 eV"}}, "failed": {"barrier for electrons": "an error in a change of 1.63 eV, against a bar of 0.50 and 1.60 for predicting no change"}}, "known_limit": "Against 12 measured cases on GaN and SiC, ten of this method's conduction edges were within about 0.8 eV, as often high as low. MgO's was about 3 eV too low, and that of an oxide of Al and Ti 1.5 eV too high. So a change in the barrier for electrons between insulators was no better than predicting none.", "caveats": ["By our own rule, a cell is partly crystallised if its cations' strongest Bragg peak is over half a perfect crystal's. Glassy ones have 0.15 to 0.4 of it, and some lie between.", "The hybrid's gaps of these glasses can miss those of real films by about 2 eV either way. Silica's is 9.9 eV against a measured 8.9 (Afanas'ev and Stesmans, 2000), and MgO's barriers on GaN are 2.3 eV for holes and 0.1 for electrons, against a measured 1.2 and 2.8 (Supardan and colleagues, 2019)."], "against_photoemission": "This very pair wasn't compared. In the check's HfO₂ on 4H-SiC, the insulator's conduction edge over the channel's valence edge is 0.23 eV above one group's measured value, and the barrier for holes is 0.57 eV above one group's measured value. This design may miss by another amount.", "percent_of_stacks_with_a_gap": 100.0, "channel_gap_ev": 3.137, "values": {"electron_barrier_ev": 0.411, "hole_barrier_ev": 2.523, "insulator_gap_ev": 6.071, "density_g_cm3": 7.397, "optical_permittivity": 3.642}, "standard_errors_of_sampling": {"electron_barrier_ev": 0.122, "hole_barrier_ev": 0.126, "insulator_gap_ev": 0.093, "density_g_cm3": 0.06, "optical_permittivity": 0.037}, "partly_crystallised_but_counted_with_the_rest": {"stacks": "0 of 10", "cells_of_the_glass": "0 of 6"}, "definitions": "The barrier for holes is the channel's valence edge less the insulator's, and that for electrons is the insulator's conduction edge less the channel's. By our own rule, the glass's valence edge passes over one filled level for every 20 anions, which in oxides usually puts it 0.2 to 0.7 eV under the highest, and with nitrogen can put it further. Its conduction edge passes over up to as many empty levels that are spread over fewer than ten atoms.", "run_times": ["r²SCAN and HSE06 on the channel's crystal in our DFT code (8 atoms): 8 s on 16 vCPUs (Intel Xeon).", "melt, quench and vibrations of the glass with PET-MAD, 6 runs (100 atoms): 2,120 to 2,501 s each on 4 vCPUs (AMD EPYC).", "r²SCAN relaxation of the glass in our DFT code, 6 runs (100 atoms): 233 to 700 s each on 16 vCPUs (AMD EPYC, Intel Xeon).", "levels of the glass in our DFT code, once with HSE06 and twice with dielectric-dependent PBE0, 6 runs (100 atoms): 541 to 2,048 s each on 16 vCPUs (AMD EPYC, Intel Xeon).", "melt and quench of the insulator on the channel with PET-MAD, 10 runs (272 atoms): 877 to 4,091 s each on 16 vCPUs (AMD EPYC).", "r²SCAN relaxation of the stack in our DFT code, 10 runs (368 atoms): 272 to 892 s each on 16 vCPUs (AMD EPYC, Intel Xeon)."]}